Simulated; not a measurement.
{"formula": "MoTe2", "space_group": "P6_3/mmc", "property": "phonon-limited carrier mobility", "of": {"carriers": "electrons"}, "method": {"name": "Iterated Boltzmann equation with all phonons and electron–phonon matrix elements in PBEsol at the structure given, dipoles and quadrupoles included, on bands that our own script fitted to HSE06's, with spin–orbit coupling in the bands but not in the permittivities", "program": "ABINIT 10.8.3, and our DFT code for HSE06's bands", "known_error": "It leaves out defects, dopants and two-phonon scattering, and in our tests on ten mobilities it gave 0.7 to 3.2 times the measured value, and typically 1.7 times. None of those ten was across layers, where GaSe's electrons got 5 to 6.5 times their measured mobility."}, "notes": ["Values without an axis are means over directions.", "The phonon that bends the layers is hard to interpolate, and our own script may have corrected it, which moved that phonon by 15 to 27% in two tests.", "The acoustic phonons' share is that of the resistivity's mean over directions, on the coarser mesh of wavevectors.", "The remaining notes are on the crystal's structure and ground state.", "Without spin–orbit coupling, a narrow gap in r²SCAN+rVV10 of a compound of Sb, Te, Hg or Tl can be too wide as well as too narrow."], "values": {"drift_mobility_300K_cm2_per_V_s": 140, "drift_mobility_by_axis_300K_cm2_per_V_s": {"a": 140, "c": 150}, "weighted_mobility_300K_cm2_per_V_s": 340, "diffusion_coefficient_300K_cm2_per_s": 3.6, "momentum_relaxation_time_300K_fs": 43, "acoustic_branches_share_of_resistance_to_nearest_5_percent": 25, "conductivity_mass_300K_in_electron_masses": 0.53, "density_of_states_mass_of_all_valleys_300K_in_electron_masses": 1.8, "effective_density_of_states_300K_1e19_per_cm3": 6.1, "modelled_seebeck_coefficient_at_1e18_per_cm3_300K_microvolt_per_K": -500, "modelled_highest_power_factor_300K_microwatt_per_cm_K2": 30, "electronic_permittivity": 14.3, "static_permittivity": 15.6, "highest_phonon_energy_meV": 36}, "structure": {"cell": {"a": 3.542, "c": 14.18}, "sites": [["Mo", "2c", "1/3", "2/3", 0.25], ["Te", "4f", "1/3", "2/3", 0.6234]], "relaxed_in": "r²SCAN+rVV10", "starting_structure": "a measured one from the Crystallography Open Database"}, "ground_state": {"method": "r²SCAN+rVV10", "program": "our DFT code", "energy_above_hull_meV_per_atom": 0, "magnetic_order": "none"}, "notes_on_the_results": {"notes": ["The electrons lie in six valleys near k = (0.19, 0.19, 0) in the cell's reciprocal vectors. The band's next minimum is 0.12 eV further from the gap, in two valleys at K. HSE06 can misplace one valley against another by 0.1 eV, which could change the mobility severalfold. The valleys' places and number are PBEsol's.", "The permittivities are PBEsol's, with its gap widened by 0.44 eV, as much as HSE06 widens it between PBEsol's edges. 1/ε∞ − 1/ε₀, together with the polar phonons' energy, sets how strongly those of long wavelength scatter. At shorter wavelengths the scattering keeps more of PBEsol's own screening.", "The Seebeck coefficient and the power factor are from a model with these carriers alone, in which the conductivity is a power of the energy, fitted to the Boltzmann equation's solution. The power factor is the highest within the doping that the model covers, at about 5 × 10¹⁹ per cm³. The model leaves out scattering by dopants, screening by their carriers, and phonon drag. In our tests on 19 samples of seven crystals, within the doping that it covers, it gave 0.3 to 1.4 times the measured Seebeck coefficients, and typically 0.8 times. It gave 1.2 to 6 times four measured power factors. With a third as many wavevectors the power factor is 20% higher.", "With PBEsol's own bands (conductivity mass 0.55 mₑ) and electronic permittivity (16.4), the mobility would be about the same. With a third as many wavevectors for the carriers, the mobility is 6% higher."]}, "run_times": {"this_property": ["ABINIT, PBEsol search for band valleys with its ground state (6 atoms, bands with spin–orbit coupling): 13 min on 32 vCPUs (AMD EPYC).", "ABINIT, PBEsol DFPT electron–phonon coupling with its ground state and iterative Boltzmann mobilities (6 atoms, 50-point q-mesh, k-meshes up to 48×48×10 near the band edge, bands with spin–orbit coupling): 97 min on 60 vCPUs (Intel Xeon)."]}}